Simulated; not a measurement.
{"formula": "TiRhSb", "space_group": "F-43m", "property": "relaxed structure and formation energy", "method": {"name": "r²SCAN", "program": "dft", "known_error": "On compounds other than oxides and halides in our tests, it missed measured formation enthalpies by 0.06 eV per atom and volumes by 1.6% on average."}, "notes": ["A learned potential took the relaxation's first steps, and DFT finished it. No distortion of lower symmetry was looked for, except any that an order of spins or orbitals brings, so the crystal may be unstable against one.", "The values with spin–orbit coupling rest on a further run, with no atom moved. All the others leave it out.", "The hull is built from a list of measured and predicted phases of these elements, in the same method. Most of those were relaxed by a learned potential and then loosely by DFT, which in a few left the potential's cell as it was.", "In our tests the cohesive energies of 22 transition metals missed by 0.4 eV per atom on average, and a compound carries its elements' errors in proportion.", "The formation energy is relative to ω-Ti (lower in r²SCAN than its usual form), fcc Rh and rhombohedral Sb.", "Our list of phases has no other structure of this formula, so none was compared."], "caution": "Some of these results are doubtful; see the notes after them.", "structure": {"cell": {"a": 6.105}, "sites": [["Ti", "4a", 0, 0, 0], ["Rh", "4c", 0.25, 0.25, 0.25], ["Sb", "4b", 0.5, 0.5, 0.5]], "relaxed_in": "r²SCAN", "before_relaxation": {"source": "a calculated one from the Materials Cloud three-dimensional crystals database, as copied in the data set Massive Atomic Diversity", "space_group": "F-43m", "cell": {"a": 6.064}, "sites": [["Ti", "4a", 0, 0, 0], ["Rh", "4c", 0.25, 0.25, 0.25], ["Sb", "4b", 0.5, 0.5, 0.5]]}}, "values": {"formation_energy_eV_per_atom": -0.941, "energy_above_hull_meV_per_atom": 0, "cohesive_energy_eV_per_atom": 5.16, "band_gap_eV": 0.94, "gap_is_direct": false, "least_direct_gap_eV": 1.83, "density_g_per_cm3": 7.96, "volume_Å3_per_atom": 18.96, "magnetic_order": "none", "formation_energy_with_spin_orbit_eV_per_atom": -0.937, "band_gap_with_spin_orbit_eV": 0.9, "least_direct_gap_with_spin_orbit_eV": 1.81, "dimensions_of_bonding": 3, "is_polar": false, "nearest_neighbours_Å": {"Rh–Sb": 2.64, "Ti–Rh": 2.64}, "neighbours": {"Ti": "4 Rh at 2.64 Å and 6 Sb at 3.05 Å", "Rh": "4 Sb at 2.64 Å and 4 Ti at 2.64 Å", "Sb": "4 Rh at 2.64 Å and 6 Ti at 3.05 Å"}, "lowest_mixture_of_other_formulas": [{"formula": "Ti3Rh5", "space_group": "Pbam", "share_of_atoms": 0.41, "formation_energy_eV_per_atom": -0.838, "structure_is_from": "the Materials Project"}, {"formula": "TiSb", "space_group": "P6_3/mmc", "share_of_atoms": 0.359, "formation_energy_eV_per_atom": -0.567, "structure_is_from": "the Materials Project"}, {"formula": "RhSb2", "space_group": "P2_1/c", "share_of_atoms": 0.231, "formation_energy_eV_per_atom": -0.505, "structure_is_from": "the Materials Project"}], "energy_above_that_mixture_meV_per_atom": -278}, "notes_on_the_results": {"notes": ["The relaxed crystal is itself among the listed phases, one built by analogy with a form of TiCoSb.", "No moments survive from a start with parallel spins.", "The band gap is indirect, from Γ to X. The least direct gap lies at a point near k = (0.3, 0.3, 0). Here k is in the reciprocal axes of the conventional cell.", "Without spin–orbit coupling, a narrow gap in r²SCAN of a compound of Sb, Te, Hg or Tl can be too wide as well as too narrow."]}, "run_times": {"relaxation_and_ground_state": ["r²SCAN single point, 4 runs (3 atoms): from 2 s (6×6×6 k-mesh) to 11 s (6×6×6 k-mesh, spin-polarised) on 4 vCPUs, summing to 19 s.", "r²SCAN relaxation (3 atoms, 7×7×7 k-mesh, 4 steps): 18 s on 4 vCPUs (AMD EPYC).", "r²SCAN single point with band energies, 2 runs (3 atoms, 7×7×7 k-mesh): 2 s (bands at 15 k-points) and 4 s (bands at 84 k-points) on 4 vCPUs (AMD EPYC).", "r²SCAN+SOC single point with band energies (3 atoms, 6×6×6 k-mesh, bands at 10 k-points): 10 s on 4 vCPUs (Intel Xeon).", "Together these used 3.5 vCPU-minutes."]}}